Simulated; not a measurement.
{"formula": "Sr2ZnGa", "space_group": "P4/mmm", "property": "plasma frequency and Fermi velocity", "method": {"name": "r²SCAN", "program": "The DFT code and BoltzTraP2 26.3.1", "known_error": "In our tests on 28 metals, its plasma frequencies missed the measured ones by 13% in the median and were mostly too high, most of all in the magnets Fe and FeSn, at 1.7 and 2.6 times the measured."}, "notes": ["BoltzTraP2 interpolated the bands from 405 irreducible k-points. The sums over the Fermi surface are at 300 K, without spin–orbit coupling. The plasma frequency is Drude's, unscreened. All electrons are taken to have one mean free path λ, which isn't calculated. Correlations that make electrons heavier are left out."], "values": {"plasma_frequency_eV": 4.68, "rms_fermi_velocity_1e5_m_per_s": 6.16, "resistivity_times_mean_free_path_1e-16_ohm_m2": 15.0, "lowest_plasma_frequency_eV": 4.08, "highest_plasma_frequency_eV": 4.95, "resistivity_times_mean_free_path_along_best_axis_1e-16_ohm_m2": 13.8, "resistivity_times_mean_free_path_along_worst_axis_1e-16_ohm_m2": 18.2}, "structure": {"cell": {"a": 3.856, "c": 7.87}, "sites": [["Sr", "2g", 0, 0, 0.2511], ["Zn", "1c", 0.5, 0.5, 0], ["Ga", "1d", 0.5, 0.5, 0.5]], "relaxed_in": "r²SCAN", "starting_structure": "a calculated one from the Alexandria database"}, "ground_state": {"method": "r²SCAN", "program": "dft", "energy_above_hull_meV_per_atom": 74, "magnetic_order": "none"}, "notes_on_the_results": {"notes": ["The plasma frequency is 4.95 eV in the ab plane and 4.08 along c, with a root mean square of 4.68. On their own k-mesh, these sums have 0.64 states per eV and atom at the Fermi level.", "The resistivity times λ is 13.8 × 10⁻¹⁶ Ω m² in the ab plane and 18.2 along c, with a harmonic mean of 15.0.", "The remaining notes are on the crystal's structure and ground state.", "Another structure of this formula, one from Alexandria in space group P2_1/m, lies 58 meV per atom below the crystal."]}, "run_times": {"this_property": ["r²SCAN single point with band energies, 5 runs (4 atoms, 384 k-points): from 15 s (bands at 320 k-points) to 19 s (bands at 175 k-points) on 4 vCPUs (Intel Xeon), summing to 87 s.", "BoltzTraP2, band interpolation and Boltzmann transport, 3 runs (4 atoms, 5 bands): from 12 s (405 irreducible k-points) to 15 s (175 irreducible k-points) on 4 vCPUs (Intel Xeon), summing to 41 s.", "Together these used 8.5 vCPU-minutes."]}}